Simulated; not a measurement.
{"formula": "Zr4Co2In3Ga2", "space_group": "P2/m", "property": "magnetic ground state among collinear orders", "method": {"name": "r²SCAN", "program": "dft", "known_error": "On metals of V to Ni other than oxides and halides in our tests, it told rightly whether a magnet has a net moment or is an antiferromagnet in 82 of 96, made strong magnets' net moments 14% too large on average, and gave moments to 13 of 22 that have no magnetic order. Its competing phases and elements may have used any of our builds. Put on one zero, their energies agreed within 0.13 meV per atom in nine of ten, but about one magnetic run in fifty ended in another state."}, "notes": ["The moments are spins alone, and a site's is that within a sphere whose radius is about 0.4 of its atom's shortest bond.", "A label such as Zr2 counts that element's sites, in the structure's order.", "r²SCAN puts the magnetic metals Cr, Fe and Co too low in energy beside many of their compounds, so one that has been made can seem unstable, most of all where that element is among its competing phases.", "Plain r²SCAN's moments in the antiferromagnetic metals that we tested were about right where the measured ones are large, but 1 to 2 μB too high where those are about 2 μB or less. Plain r²SCAN also gives moments, small or large, to many metals that have no magnetic order."], "caution": "Some of these results are doubtful; see the notes after them.", "values": {"magnetic_order": "antiferromagnetic", "kind_of_order_is_decided_in_this_method": true, "net_moment_μB_per_formula_unit": 0.0, "site_moments_μB": {"Zr2": [0.07, -0.07], "Co": [1.02, -1.02]}, "list_of_orders": [{"order": "the ground state's order (spins opposed in all of the Co–Co pairs at 2.61 Å, none at 6.45 Å and none at 6.88 Å)", "energy_meV_per_magnetic_atom": -27}, {"order": "spins opposed in all of the Co–Co pairs at 2.61 Å, all at 6.45 Å and none at 6.88 Å", "energy_meV_per_magnetic_atom": -22}, {"order": "spins opposed in all of the Co–Co pairs at 2.61 Å, none at 6.45 Å and all at 6.88 Å", "energy_meV_per_magnetic_atom": -21}, {"order": "spins opposed in all of the Co–Co pairs at 2.61 Å, all at 6.45 Å and all at 6.88 Å", "energy_meV_per_magnetic_atom": -21}, {"order": "parallel spins (0.8 μB on Co)", "energy_meV_per_magnetic_atom": 0}]}, "structure": {"cell": {"a": 7.351, "b": 3.248, "c": 8.814, "beta": 92.67}, "sites": [["Zr", "2m", 0.2942, 0, 0.5702], ["Zr", "2m", 0.3344, 0, 0.1364], ["Co", "2n", 0.4311, 0.5, 0.3609], ["In", "1b", 0, 0.5, 0], ["In", "2n", 0.0516, 0.5, 0.3297], ["Ga", "2n", 0.3405, 0.5, 0.8528]], "relaxed_in": "r²SCAN", "starting_structure": "a calculated one, made by putting other elements into a structure from the Materials Project or the Crystallography Open Database and relaxing it with the learned potential PET-OMat"}, "ground_state": {"method": "r²SCAN", "program": "dft", "energy_above_hull_meV_per_atom": 47}, "notes_on_the_results": {"notes": ["By their coarse meshes of k-points, the list's energies can be several meV off.", "Spins are opposed in all of the Co–Co pairs at 2.61 Å and in none at 3.25 Å. The spins form (101) layers 2.3 to 3.2 Å apart, two up and two down.", "This is the lowest state found from 17 collinear starts. The list's distances and energies, per Co, are from rougher runs with fewer k-points, on the structure relaxed from parallel spins. With the two compared states relaxed and with the full k-points, this state lies 29 meV per Co below parallel spins. The list leaves out further states, from +1.0 up."]}}